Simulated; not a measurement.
{"formula": "Ca3PdSb3", "space_group": "C2/m", "property": "relaxed structure and formation energy", "method": {"name": "r²SCAN+rVV10", "program": "dft"}, "notes": ["A learned potential took the relaxation's first steps, and DFT finished it. No distortion of lower symmetry was looked for, except any that an order of spins or orbitals brings, so the crystal may be unstable against one.", "The values with spin–orbit coupling rest on a further run, with no atom moved. All the others leave it out.", "The hull is built from a list of measured and predicted phases of these elements, in the same method. Most of those were relaxed by a learned potential and then loosely by DFT, which in a few left the potential's cell as it was.", "In our tests the cohesive energies of 22 transition metals missed by 0.4 eV per atom on average, and a compound carries its elements' errors in proportion.", "The states at the Fermi level are averaged over about 0.1 eV.", "A label such as Ca1 counts that element's sites, in the structure's order.", "The formation energy is relative to fcc Ca, fcc Pd (ferromagnetic in r²SCAN+rVV10, unlike the real metal; the moments lower that metal by about 10 meV per Pd atom) and rhombohedral Sb.", "Our list of phases has no other structure of this formula, so none was compared."], "structure": {"cell": {"a": 11.522, "b": 4.537, "c": 14.843, "beta": 106.55}, "sites": [["Ca", "4i", 0.0438, 0, 0.3898], ["Ca", "4i", 0.0707, 0, 0.9148], ["Ca", "4i", 0.2569, 0, 0.2309], ["Pd", "4i", 0.2609, 0, 0.602], ["Sb", "4i", 0.3421, 0, 0.9204], ["Sb", "4i", 0.3629, 0, 0.4498], ["Sb", "4i", 0.4531, 0, 0.759]], "relaxed_in": "r²SCAN+rVV10", "before_relaxation": {"source": "a calculated one from the Alexandria database", "space_group": "C2/m", "cell": {"a": 11.654, "b": 4.559, "c": 14.976, "beta": 105.98}, "sites": [["Ca", "4i", 0.0431, 0, 0.3904], ["Ca", "4i", 0.0715, 0, 0.9142], ["Ca", "4i", 0.2548, 0, 0.2303], ["Pd", "4i", 0.2643, 0, 0.606], ["Sb", "4i", 0.3435, 0, 0.9223], ["Sb", "4i", 0.3585, 0, 0.4496], ["Sb", "4i", 0.4559, 0, 0.7601]]}}, "values": {"formation_energy_eV_per_atom": -0.992, "energy_above_hull_meV_per_atom": 66, "cohesive_energy_eV_per_atom": 3.77, "band_gap_eV": 0.0, "states_at_fermi_level_per_eV_per_atom": 0.38, "unenhanced_sommerfeld_coefficient_mJ_per_K2_per_mol_of_atoms": 0.9, "density_g_per_cm3": 5.29, "volume_Å3_per_atom": 26.56, "magnetic_order": "none", "formation_energy_with_spin_orbit_eV_per_atom": -0.99, "band_gap_with_spin_orbit_eV": 0.0, "states_at_fermi_level_with_spin_orbit_per_eV_per_atom": 0.39, "dimensions_of_bonding": 3, "is_polar": false, "nearest_neighbours_Å": {"Pd–Sb": 2.67, "Sb–Sb": 3.02, "Ca–Sb": 3.11, "Ca–Pd": 3.17}, "neighbours": {"Ca1": "4 Pd (2 at 3.17, 1 at 3.42 and 1 at 3.55 Å), 7 Sb at 3.17 to 3.53 Å and 1 Ca at 3.69 Å", "Ca2": "7 Sb at 3.11 to 3.49 Å and 4 Ca (1 at 3.38, 1 at 3.78 and 2 at 4.03 Å)", "Ca3": "6 Sb at 3.13 to 3.35 Å, 2 Pd at 3.41 Å and 6 Ca at 3.78 to 4.15 Å", "Pd": "4 Sb (2 at 2.67, 1 at 2.72 and 1 at 2.83 Å) and 6 Ca at 3.17 to 3.55 Å", "Sb1": "1 Sb at 3.02 Å and 7 Ca at 3.11 to 3.49 Å", "Sb2": "3 Pd (2 at 2.67 and 1 at 2.83 Å), 1 Sb at 3.09 Å and 6 Ca at 3.13 to 3.53 Å", "Sb3": "1 Pd at 2.72 Å, 1 Sb at 3.02 Å and 7 Ca at 3.17 to 3.35 Å"}, "shortest_distances_of_other_pairs_Å": {"Pd–Pd": 3.73}, "lowest_mixture_of_other_formulas": [{"formula": "CaSb", "space_group": "P-62m", "share_of_atoms": 0.571, "formation_energy_eV_per_atom": -1.09, "structure_is_by_analogy": true}, {"formula": "CaPdSb", "space_group": "Pnma", "share_of_atoms": 0.429, "formation_energy_eV_per_atom": -1.013, "structure_is_from": "the Materials Project"}], "energy_above_that_mixture_meV_per_atom": 66}, "notes_on_the_results": {"notes": ["No moments survive from a start with parallel spins."], "on_the_method": {"known_error": "On compounds with a large volume per atom in our tests, it missed measured formation enthalpies by 0.06 eV per atom and volumes by 1.7% on average. Its competing phases and elements may have used any of our builds. Put on one zero, their energies agreed within 0.13 meV per atom in nine of ten, but about one magnetic run in fifty ended in another state."}}, "run_times": {"relaxation_and_ground_state": ["The learned potential PET-MAD, first guess at the structure, which DFT may not use (14 atoms): 13 s on 4 vCPUs (AMD EPYC).", "r²SCAN+rVV10 single point (14 atoms, 30 k-points, spin-polarised): 30 s on 4 vCPUs (AMD EPYC).", "r²SCAN+rVV10 single point, 3 runs (14 atoms): from 8 s (108 k-points, light settings) to 20 s (288 k-points) on 16 vCPUs, summing to 41 s.", "r²SCAN+rVV10 relaxation (14 atoms, 120 k-points, 7 steps): 21 s on 16 vCPUs (AMD EPYC).", "r²SCAN+rVV10 single point with band energies (14 atoms, 144 k-points, bands at 232 k-points): 40 s on 16 vCPUs (Intel Xeon).", "r²SCAN+rVV10 single point with density of states (14 atoms, 54 k-points, 432-point k-mesh for the density of states): 18 s on 16 vCPUs (AMD EPYC).", "r²SCAN+rVV10+SOC single point with density of states (14 atoms, 54 k-points, 432-point k-mesh for the density of states): 63 s on 16 vCPUs (AMD EPYC).", "Together these used 52 vCPU-minutes."]}}